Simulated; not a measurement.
{"formula": "Cr3Mn3Ni16Si7", "space_group": "R3m", "property": "plasma frequency and Fermi velocity", "method": {"name": "r²SCAN", "program": "The DFT code and BoltzTraP2 26.3.1", "known_error": "In our tests on 28 metals, its plasma frequencies missed the measured ones by 13% in the median and were mostly too high, most of all in the magnets Fe and FeSn, at 1.7 and 2.6 times the measured."}, "notes": ["BoltzTraP2 interpolated the bands from 3614 irreducible k-points. The sums over the Fermi surface are at 300 K, without spin–orbit coupling. The plasma frequency is Drude's, unscreened. All electrons are taken to have one mean free path λ, which isn't calculated. Correlations that make electrons heavier are left out.", "These are the figures of the magnetic order that is given, and can change much with that order.", "The remaining notes are on the crystal's structure and ground state.", "r²SCAN can give a metal moments that are too large, or that the real one lacks, and can choose the wrong order."], "caution": "The crystal's structure or ground state is in some doubt; see the notes after the results.", "values": {"plasma_frequency_eV": 1.64, "rms_fermi_velocity_1e5_m_per_s": 1.5, "resistivity_times_mean_free_path_1e-16_ohm_m2": 31.2, "lowest_plasma_frequency_eV": 1.62, "highest_plasma_frequency_eV": 1.64, "resistivity_times_mean_free_path_along_best_axis_1e-16_ohm_m2": 30.8, "resistivity_times_mean_free_path_along_worst_axis_1e-16_ohm_m2": 32.0, "spin_polarisation_of_current_percent": -6}, "structure": {"cell": {"a": 7.806, "c": 19.119}, "sites": [["Cr", "9b", 0.1282, 0.8718, 0], ["Mn", "9b", 0.2023, 0.7977, 0.5374], ["Ni", "3a", 0, 0, 0.1043], ["Ni", "3a", 0, 0, 0.3172], ["Ni", "3a", 0, 0, 0.5522], ["Ni", "3a", 0, 0, 0.7698], ["Ni", "9b", 0.1087, 0.8913, 0.6571], ["Ni", "9b", 0.157, 0.843, 0.3961], ["Ni", "9b", 0.1769, 0.8231, 0.1411], ["Ni", "9b", 0.2221, 0.7779, 0.8787], ["Si", "3a", 0, 0, 0.4346], ["Si", "9b", 0.1654, 0.8346, 0.269], ["Si", "9b", 0.1674, 0.8326, 0.767]], "relaxed_in": "r²SCAN", "starting_structure": "a calculated one from the Materials Project"}, "ground_state": {"method": "r²SCAN", "program": "dft", "energy_above_hull_meV_per_atom": 0, "magnetic_order": "ferrimagnetic"}, "notes_on_the_results": {"notes": ["The plasma frequency is 1.64 eV in the ab plane and 1.62 along c, with a root mean square of 1.64.", "The resistivity times λ is 30.8 × 10⁻¹⁶ Ω m² in the ab plane and 32.0 along c, with a harmonic mean of 31.2.", "The mean plasma frequency is 1.12 eV for the majority spin and 1.19 eV for the minority spin, which add in squares. In these sums the two spins have 0.26 and 0.27 states per eV and atom, with root-mean-square velocities of 1.48 and 1.52 × 10⁵ m/s. With one relaxation time, the current's spin polarisation is 6%, in favour of the minority spin.", "The remaining notes are on the crystal's structure and ground state.", "A non-collinear magnetic order, of which none was calculated, is likely to be lower.", "In its magnetic order, a distortion shifts atoms by up to 0.07 Å, which is averaged out in the structure that is given."]}, "run_times": {"this_property": ["r²SCAN single point with band energies, 37 runs (29 atoms, 400 k-points, spin-polarised): from 2.6 min (bands at 164 k-points) to 18 min (bands at 160 k-points) on 16 vCPUs, summing to 4.9 h.", "BoltzTraP2, band interpolation and Boltzmann transport, 4 runs (29 atoms): from 6 s (20 bands, 68 irreducible k-points) to 13 s (22 bands, 1,214 irreducible k-points) on 4 vCPUs (Intel Xeon), summing to 34 s.", "BoltzTraP2, band interpolation and Boltzmann transport (29 atoms, 22 bands, 3,614 irreducible k-points): 69 s on 32 vCPUs (AMD EPYC).", "Together these used 79 vCPU-hours."]}}